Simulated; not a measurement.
{"formula": "Ba2InSbO", "space_group": "P2_1/m", "property": "band gap under pressure", "method": {"name": "r²SCAN+rVV10, from cells of slightly less and more volume with the shape and atoms relaxed, at 0 K", "program": "dft", "known_error": "In our tests of r²SCAN on nine mostly stiff crystals without moments, the gap's dE/d ln V was on average 1.0 eV from the measured one and its dE/dP 7 meV per GPa, though a soft crystal's error per GPa can be many times that."}, "notes": ["The slopes leave out spin–orbit coupling, which can change them.", "The remaining notes are on the crystal's structure and ground state.", "The gap of an oxide of Zn, Cd, In or tetravalent Sn in r²SCAN+rVV10 is often half the real one."], "structure": {"cell": {"a": 7.034, "b": 4.582, "c": 10.242, "beta": 104.78}, "sites": [["Ba", "2e", 0.1768, 0.25, 0.395], ["Ba", "2e", 0.7092, 0.25, 0.9151], ["In", "2e", 0.6479, 0.25, 0.3285], ["Sb", "2e", 0.1793, 0.25, 0.7939], ["O", "2e", 0.3454, 0.25, 0.212]], "relaxed_in": "r²SCAN+rVV10", "starting_structure": "a calculated one from the Alexandria database"}, "values": {"gap_slope_with_pressure_meV_per_GPa": -71.7, "gap_slope_with_log_volume_eV": 2.51, "least_direct_gap_slope_with_log_volume_eV": 2.3, "hydrostatic_bulk_modulus_GPa": 35.0}, "ground_state": {"method": "r²SCAN+rVV10", "program": "dft", "energy_above_hull_meV_per_atom": 45, "band_gap_eV": 0.36, "band_gap_with_spin_orbit_eV": 0.37, "magnetic_order": "none"}, "notes_on_the_results": {"notes": ["With 1% less and more volume (steps of 0.01 in ln V), and the shape and atoms relaxed, the pressure changes by +0.36 and −0.34 GPa, which is a bulk modulus of 35.0 GPa. Each 1% of volume changes a by 0.42%, b by 0.15% and c by 0.51%, and the angles too.", "The r²SCAN+rVV10 gap changes by −25 meV when squeezed and by +25 meV when stretched, so dE/d ln V is 2.51 eV and dE/dP is −71.7 meV per GPa.", "The least direct gap changes by −23 meV when squeezed and by +23 meV when stretched, so its dE/d ln V is 2.30 eV and its dE/dP is −65.7 meV per GPa."]}, "run_times": {"this_property": ["r²SCAN+rVV10 relaxation in a fixed cell, 7 runs (10 atoms, 120 k-points): from 9 s (1 step) to 21 s (5 steps) on 16 vCPUs (AMD EPYC), summing to 1.9 min.", "r²SCAN+rVV10 single point with band energies, 3 runs (10 atoms, 72 k-points, bands at 50 k-points): 9 to 10 s each on 16 vCPUs, summing to 29 s.", "Together these used 38 vCPU-minutes."]}}